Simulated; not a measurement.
{"formula": "Ba2Pd6AuB", "space_group": "R-3m", "property": "plasma frequency and Fermi velocity", "method": {"name": "r²SCAN", "program": "The DFT code and BoltzTraP2 26.3.1", "known_error": "In our tests on 28 metals, its plasma frequencies missed the measured ones by 13% in the median and were mostly too high, most of all in the magnets Fe and FeSn, at 1.7 and 2.6 times the measured."}, "notes": ["BoltzTraP2 interpolated the bands from 299 irreducible k-points. The sums over the Fermi surface are at 300 K, without spin–orbit coupling. The plasma frequency is Drude's, unscreened. All electrons are taken to have one mean free path λ, which isn't calculated. Correlations that make electrons heavier are left out."], "values": {"plasma_frequency_eV": 2.68, "rms_fermi_velocity_1e5_m_per_s": 5.21, "resistivity_times_mean_free_path_1e-16_ohm_m2": 37.6, "lowest_plasma_frequency_eV": 2.64, "highest_plasma_frequency_eV": 2.78, "resistivity_times_mean_free_path_along_best_axis_1e-16_ohm_m2": 33.0, "resistivity_times_mean_free_path_along_worst_axis_1e-16_ohm_m2": 40.4}, "structure": {"cell": {"a": 5.899, "c": 19.96}, "sites": [["Ba", "6c", 0, 0, 0.281], ["Pd", "18h", 0.1581, 0.8419, 0.1123], ["Au", "3a", 0, 0, 0], ["B", "3b", 0, 0, 0.5]], "relaxed_in": "r²SCAN", "starting_structure": "a calculated one from the Alexandria database"}, "ground_state": {"method": "r²SCAN", "program": "dft", "energy_above_hull_meV_per_atom": 12, "magnetic_order": "none"}, "notes_on_the_results": {"notes": ["The plasma frequency is 2.64 eV in the ab plane and 2.78 along c, with a root mean square of 2.68. On their own k-mesh, these sums have 0.20 states per eV and atom at the Fermi level.", "The resistivity times λ is 40.4 × 10⁻¹⁶ Ω m² in the ab plane and 33.0 along c, with a harmonic mean of 37.6."]}, "run_times": {"this_property": ["r²SCAN single point with band energies (10 atoms, 245 k-points, bands at 49 k-points): 27 s on 4 vCPUs (AMD EPYC).", "r²SCAN single point with band energies, 4 runs (10 atoms, 245 k-points): from 13 s (bands at 146 k-points) to 22 s (bands at 320 k-points) on 16 vCPUs (AMD EPYC), summing to 76 s.", "BoltzTraP2, band interpolation and Boltzmann transport, 3 runs (10 atoms, 3 bands): from 2 s (49 irreducible k-points) to 3 s (299 irreducible k-points) on 4 vCPUs (AMD EPYC), summing to 7 s.", "Together these used 23 vCPU-minutes."]}}